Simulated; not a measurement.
{"formula": "Sr2PdCu2", "space_group": "C2/c", "property": "Bader charges", "method": {"name": "r²SCAN, with Bader's analysis of the density", "program": "our DFT code", "known_error": "In our tests on over 100 crystals, our DFT code's and VASP's mean charges of an element differed by 0.01 e in the median, and by about 0.3 e at most, in perchlorates, where our DFT code's match a calculation with all the electrons."}, "notes": ["A Bader charge is not an oxidation state: in a salt it's usually smaller, and in an alloy it also counts how the atoms share the space.", "Our own script averages the atoms' charges, and gives any maximum of the density on a bond between two like atoms of a non-metal or metalloid to those atoms.", "Electrons between the atoms, as in an electride, count as an atom's unless the density has a maximum there."], "values": {"mean_charges_e": {"Sr": 1.27, "Pd": -1.23, "Cu": -0.65}, "mean_basin_volumes_Å3": {"Sr": 20.3, "Pd": 29.6, "Cu": 22.1}}, "structure": {"cell": {"a": 9.302, "b": 5.796, "c": 8.675, "beta": 102.06}, "sites": [["Sr", "8f", 0.1547, 0.1236, 0.1551], ["Pd", "4e", 0, 0.6156, 0.25], ["Cu", "8f", 0.1227, 0.3768, 0.505]], "relaxed_in": "r²SCAN", "starting_structure": "a calculated one from the Alexandria database"}, "ground_state": {"method": "r²SCAN", "program": "our DFT code", "energy_above_hull_meV_per_atom": 90, "magnetic_order": "none"}, "run_times": {"this_property": ["Our DFT code, r²SCAN single point with Bader charges (10 atoms, 405 k-points): 16 s on 16 vCPUs (Intel Xeon)."]}}